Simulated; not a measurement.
{"formula": "AgInTe1.8Se0.2", "space_group": "I-42d", "property": "random alloy", "of": {"alloy": "AgIn(Te1-xSex)2", "x": 0.1}, "method": {"name": "r²SCAN+rVV10 on a special quasirandom cell of 80 atoms, at 0 K and without the entropy of mixing; the gap is HSE06's without spin–orbit coupling, self-consistent on one k-point, plus what a dense mesh adds in the end members, and with degenerate band edges averaged", "program": "The DFT code, and icet 4.0 for the arrangement", "known_error": "In our tests on 14 alloys of tetrahedral semiconductors, the gap (with spin–orbit coupling, where that was calculated) was on average 0.2 eV narrower than the measured one (mostly at low temperature); and six alloys' interaction parameters lay on average 0.03 eV from those fitted to phase diagrams, usually above."}, "notes": ["The cell holds only 4 Se atoms, so it is a rough stand-in for a random alloy, above all for the bowing.", "The distances are means over each shared site's 4 nearest atoms.", "The formation energy is relative to fcc Ag, fcc In, trigonal Se and trigonal Te."], "values": {"band_gap_eV": 0.95, "band_gap_with_spin_orbit_eV": null, "gap_type": "direct", "valence_top_at": "Γ", "conduction_bottom_at": "Γ", "bowing_at_this_x_eV": 0.38, "end_members_gaps_in_this_structure_eV": {"AgInTe2": 0.99, "AgInSe2": 0.93}, "mixing_energy_meV_per_atom": 3.2, "interaction_parameter_eV_per_shared_site": 0.071, "formation_energy_eV_per_atom": -0.339, "density_g_per_cm3": 5.92, "volume_Å3_per_atom": 32.81, "volume_above_vegards_law_percent": -0.1, "mean_nearest_neighbour_distances_Å": {"Ag–Te": 2.77, "Ag–Se": 2.65, "In–Te": 2.8, "In–Se": 2.63}}, "structure": {"cell": {"a": 6.44, "c": 12.657}, "sites": [["Ag", "4a", 0, 0, 0], ["In", "4b", 0, 0, 0.5], [{"Te": 0.9, "Se": 0.1}, "8d", 0.2466, 0.25, 0.125]], "relaxed_in": "r²SCAN+rVV10", "starting_structure": "one between the relaxed AgInTe2 and AgInSe2, both begun in the structure of AgInTe2, which is a measured one from the Crystallography Open Database"}, "ground_state": {"method": "r²SCAN+rVV10", "program": "dft", "energy_above_hull_meV_per_atom": 3}, "notes_on_the_results": {"notes": ["The gap with spin–orbit coupling has no value, since the coupling may have inverted r²SCAN+rVV10's bands, whose gap is 0.51 eV without it. Taken as it stands, the coupling's change of −0.17 eV would give 0.78 eV.", "The structure is the supercell's average, in AgInTe2's symmetry, and the atoms lie up to 0.27 Å from its sites. A learned potential took the relaxation's first steps, and DFT finished it."]}, "run_times": {"this_property": ["r²SCAN+rVV10 single point, 4 runs (8 atoms): from 6 s (32 k-points, spin-polarised) to 13 s (128 k-points) on 4 vCPUs, summing to 37 s.", "r²SCAN+rVV10 relaxation (8 atoms, 75 k-points, 4 steps): 10 s on 4 vCPUs (AMD EPYC 9R45).", "r²SCAN+rVV10 single point with band energies, 2 runs (8 atoms, 5×5×5 k-mesh): 11 s (bands at 3 k-points) and 65 s (bands at 61 k-points) on 4 vCPUs.", "r²SCAN+rVV10+SOC single point with band energies, 2 runs (8 atoms, 75 k-points): 10 s (bands at 9 k-points) and 49 s (with a search for the band edges over many further k-points) on 16 vCPUs.", "The learned potential PET-MAD, first guess at the structure, which DFT may not use (8 atoms): 13 s on 4 vCPUs (AMD EPYC).", "r²SCAN+rVV10 single point, 7 runs (8 atoms): from 7 s (75 k-points, light settings) to 24 s (80 k-points) on 4 vCPUs, summing to 1.8 min.", "r²SCAN+rVV10 relaxation (8 atoms, 75 k-points, 5 steps): 14 s on 4 vCPUs (Intel Xeon).", "r²SCAN+rVV10 relaxation (80 atoms, 2×2×2 k-mesh, 5 steps): 79 s on 16 vCPUs (AMD EPYC).", "r²SCAN+rVV10 single point with band energies, 5 runs (8 atoms): from 8 s (10 k-points, bands at 1 k-point) to 30 s (5×5×5 k-mesh, bands at 70 k-points) on 4 vCPUs, summing to 68 s.", "r²SCAN+rVV10 single point with band energies (80 atoms, 1 k-point, bands at 1 k-point): 16 s on 16 vCPUs (AMD EPYC).", "The learned potential PET-MAD, relaxations of the shaken end members, with the choice of their supercell (80 atoms): 50 s on 4 vCPUs (AMD EPYC).", "HSE06 single point with band energies, 4 runs (8 atoms, bands at 1 k-point): from 16 s (10 k-points) to 36 s (75 k-points) on 16 vCPUs, summing to 89 s.", "icet and the learned potential PET-MAD, search for a special quasirandom structure, and its relaxation to start DFT from (80 atoms): 39 s on 4 vCPUs (AMD EPYC).", "r²SCAN+rVV10+SOC single point with band energies, 2 runs (8 atoms, 10 k-points, bands at 1 k-point): 20 to 27 s each on 4 vCPUs.", "r²SCAN+rVV10+SOC single point with band energies (80 atoms, 1 k-point, bands at 1 k-point): 2.5 min on 16 vCPUs (Intel Xeon).", "HSE06 single point with unfolded bands (80 atoms, 1 k-point, bands at 1 k-point): 37 min on 32 vCPUs (Intel Xeon).", "Together these used 22 vCPU-hours.", "Of these, the runs added for a random alloy's supercell (methods run: r²SCAN+rVV10, a learned potential, HSE06, r²SCAN+rVV10+SOC) used 22 vCPU-hours.", "A calculation may also rest on runs that weren't added for it.", "Its runs, timed or not, include those on its pure end members."]}}